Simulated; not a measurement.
{"film": "amorphous In–Ga–Zn oxide (In:Ga:Zn = 2:2:1)", "defect": "one added H", "method": "Plane-wave PAW DFT in VASP 6.6.1, with the potentials In_d, Ga_d_GW, Zn, O and H, at 450 eV, in a periodic amorphous cell of about 72 metal atoms, made self-consistent at the one k-point (¼, ¼, ¼). Each run begins with a rough one in PBEsol, which in a charged cell gives a BRMIX warning, as it starts from neutral atoms. Every run is a single point at a structure that r²SCAN relaxed in our DFT code, in a cell that a learned potential had quenched. A defect's structure is a minimum from a search about one site. It needn't be the lowest there, nor its charge the stable one. The cell has one defect for about 100 O, and a uniform background cancels any charge. Its O are matched to the perfect film's by the least movement, which also names any vacant site, and a distance from the defect is from the nearest of that site and its H. r²SCAN and LAK are meta-GGAs, and HSE06 is a screened hybrid. A quadrupole coupling, as NMR sees it, is C_Q = eQV_zz/h, where V_zz is the largest principal value in size of the electric field gradient at the nucleus, with the atoms at rest and no spin. η is that tensor's asymmetry, from 0 to 1, and near 1 the sign of C_Q means little. Q is 2.85783 for ²H, −25.58 for ¹⁷O, 772 for ¹¹⁵In, 107 for ⁷¹Ga and 122 for ⁶⁷Zn, in mb (Pyykkö, Mol. Phys. 116, 1328, 2018), the last good to 8%. The cores are frozen, so their polarisation is left out. The atoms described are any H, any hydroxyl's O, the nearest metal to any H on metal and, where electrons are trapped, the nearby metal or pair of metals whose spheres gain most s electrons in r²SCAN. Beside an H, those must also match the metals that hold the electrons in our DFT code. If that leaves no O or no metal, the most changed one is added, which is that within 4 Å whose 1s level the defect moves most, up or down. In, Ga and Zn count as bonded to O within 2.65, 2.35 and 2.5 Å, and to H within 2.45, 2.2 and 2.25, and H to O within 1.3.", "film's_making": "The film is modelled by 8 cubic, periodic and stoichiometric cells of 168 atoms, with no surface and no hydrogen of their own. A learned potential cooled each from a melt, at 10 K/ps from 1,900 to 700 K, at no pressure. r²SCAN relaxed the cells to zero pressure, though a cube keeps a shear stress of about 1 GPa, and aged them: it put a vacancy (neutral, and +2) or a proton at each O, or a hydride beside each metal atom, relaxed, undid that and relaxed again, and kept any form that was over 0.04 eV lower with no O–O or metal–metal bond. A wider search can still find lower ones. A sputtered or ALD film isn't made so, and its structure may differ.", "known_errors": "Against PySCF's r²SCAN with all electrons in 11 small molecules, the gradients at In, Ga and Zn were on average 10 to 12% too small with the usual potentials, and 2 to 4% with semicore ones, which free the next s and p shells. With either they were about 4% too small at O, and 3% too large at H. In four cells of amorphous InGaZnO₄, semicore potentials raised In's by 10%, Ga's by 9% and Zn's by 4%. No value here is corrected for that. In five defects' cells with the usual potentials, a cutoff of 600 eV or four k-points moved an element's in r²SCAN by under 1% on average. No larger cell was tried, and no second code has repeated a film.", "lab_check": "Against seven measured couplings of Zn, Ga and O in crystalline oxides and hydroxides, r²SCAN's median miss was 20%, which misses our bar of 15%, LAK's 20% and HSE06's 18%. r²SCAN's were 20 to 26% too small at three Ga, 43% at the one Zn, and up to 17% too large at three O. With semicore potentials, which we tried afterwards, its median miss was 18%. We found none at In or H, or in a film.", "series": "Quadrupole couplings: added H atoms in amorphous In–Ga–Zn oxide (In:Ga:Zn = 2:2:1)", "cell": {"name": "cell 4, site 114", "atoms_with_no_defect": "In28 Ga28 Zn14 O98", "side_Å": 13.07, "film's_density_g/cm³": 5.88}, "charge": "+1", "hydrogen_is": "a hydroxyl", "atoms_within_4_Å_of_the_defect_or_described_below,_by_their_numbers_in_this_cell,_xyz_in_Å": "H 168: 0.00 0.00 0.00; O 99: 0.59 -0.15 0.80; O 165: -0.73 0.37 -1.24; Ga 47: -0.18 2.09 -0.87; Ga 46: -0.06 -1.65 1.58; Zn 69: 0.42 -0.90 -2.15; Zn 61: -2.38 -0.39 -0.64; O 130: -1.44 -2.08 0.39; In 21: 2.55 0.53 0.33; O 92: 1.67 2.01 -0.83; O 155: -0.55 2.79 0.79; O 77: 2.37 -0.98 -1.53; O 133: -2.95 1.60 0.06; O 114: -0.20 -0.97 3.30; O 156: -0.27 -2.72 -2.20; O 73: 2.10 1.56 2.40; Ga 31: 0.64 2.72 2.22; O 109: 3.16 -1.34 1.05; O 118: 1.20 0.38 -3.53; O 74: -0.18 2.72 -2.66; O 105: 0.74 -3.21 2.08; Ga 37: 3.19 -2.29 -0.50", "about_this_form": ["The film doesn't go back once this defect is undone, so its changes include a lasting rearrangement."], "nuclei": [{"nucleus": "²H of atom 168", "is": "a hydroxyl's H", "neighbours_(and_how_many_O_each_metal_has)": "nearest O at 1.010 and 1.49 Å; its O has Ga at 1.82 Å (4 O), In at 2.13 Å (6 O)", "C_Q_MHz": {"r²SCAN": 0.159, "LAK": 0.153, "HSE06": 0.159}, "η": {"r²SCAN": 0.15, "LAK": 0.17, "HSE06": 0.15}}, {"nucleus": "¹⁷O of atom 99", "is": "a hydroxyl's O", "neighbours_(and_how_many_O_each_metal_has)": "Ga at 1.82 Å (4 O), In at 2.13 Å (6 O); H at 1.010 Å", "from_the_defect_Å": 1.01, "in_the_perfect_film": "Ga at 1.82 Å (4 O), Ga at 1.97 Å (4 O), In at 2.13 Å (6 O), Zn at 2.30 Å (5 O)", "moved_from_there_Å": 0.39, "in_the_perfect_film_in_r²SCAN": {"C_Q_MHz": -3.65, "η": 0.64}, "C_Q_MHz": {"r²SCAN": 5.19, "LAK": 5.02, "HSE06": 5.36}, "η": {"r²SCAN": 0.41, "LAK": 0.54, "HSE06": 0.38}}, {"nucleus": "⁷¹Ga of atom 31", "is": "the most changed metal within 4 Å", "neighbours": "O at 1.85, 1.87, 1.87 and 1.88 Å; nearest metal In at 3.17 Å", "from_the_defect_Å": 3.57, "in_the_perfect_film": "O at 1.84, 1.85, 1.85 and 1.87 Å; nearest metal Ga at 3.09 Å", "moved_from_there_Å": 0.13, "in_the_perfect_film_in_r²SCAN": {"C_Q_MHz": -9.9, "η": 0.57}, "C_Q_MHz": {"r²SCAN": -13.4, "LAK": -13.2, "HSE06": -13.8}, "η": {"r²SCAN": 0.64, "LAK": 0.64, "HSE06": 0.63}}], "other_atoms_within_4_Å": {"columns": "the atom (and its neighbours), its distance from the defect in Å, C_Q in MHz in the perfect film in r²SCAN, the same here in r²SCAN, LAK and HSE06, and η here in r²SCAN", "rows": ["O 165 (GaZn2, was GaZn3) 1.49 -2.98 -3.42 -3.23 -3.54 0.93", "Ga 47 (4 O) 2.27 31.0 17.4 17.5 18.2 0.76", "Ga 46 (4 O) 2.29 24.8 24.6 24.5 25.4 0.45", "Zn 69 (4 O, was 5 O) 2.36 18.0 23.0 23.6 23.5 0.42", "Zn 61 (5 O) 2.50 -19.2 -22.3 -22.8 -22.9 0.46", "O 130 (InGa2Zn) 2.56 3.67 3.94 3.81 -4.03 0.99", "In 21 (6 O) 2.63 376 343 341 358 0.20", "O 92 (In2Ga) 2.74 4.56 4.63 4.27 4.86 0.16", "O 155 (Ga2Zn) 2.95 6.12 6.59 6.19 6.78 0.69", "O 77 (In2GaZn) 2.99 -1.45 -2.01 -1.85 -2.13 0.67", "O 133 (InGaZn2) 3.36 -3.51 -3.56 -3.46 -3.71 0.07", "O 114 (InGa2) 3.45 6.08 5.75 5.37 5.95 0.09", "O 156 (InGaZn2) 3.51 1.78 2.46 2.31 2.55 0.15", "O 73 (In3Ga) 3.55 2.63 2.68 2.53 2.80 0.56", "O 109 (In2Ga) 3.59 4.45 4.84 4.47 5.05 0.46", "O 118 (In2Zn2) 3.75 3.44 3.74 3.54 3.92 0.54", "O 74 (InGa2Zn, was InGaZn) 3.81 -3.42 -3.26 -3.05 -3.40 0.77", "O 105 (In3Ga) 3.89 -2.71 -2.55 -2.41 -2.64 0.43", "Ga 37 (4 O) 3.96 -15.4 -14.8 -14.8 -15.6 0.03"]}, "run_times": ["r²SCAN ground state, with core levels and field gradients, in VASP, 2 runs (168 to 169 atoms): 670 to 704 s each on 16 vCPUs (AMD EPYC).", "LAK ground state, with core levels and field gradients, in VASP (169 atoms): 1,055 s on 16 vCPUs (Intel Xeon).", "HSE06 ground state, with core levels and field gradients, in VASP (169 atoms): 2,571 s on 16 vCPUs (Intel Xeon)."]}